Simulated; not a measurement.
{"formula": "V4MoSe10", "space_group": "R3m", "property": "band gap and magnetic moments under pressure", "method": {"name": "r²SCAN+rVV10, from cells of slightly less and more volume with the shape and atoms relaxed, at 0 K", "program": "dft", "known_error": "In our tests of r²SCAN on nine mostly stiff crystals without moments, the gap's dE/d ln V was on average 1.0 eV from the measured one and its dE/dP 7 meV per GPa, though a soft crystal's error per GPa can be many times that, and those tests say nothing of a magnet's slopes."}, "notes": ["Its molecules, chains or layers are only weakly bound to one another, so the modulus, and any slope per GPa, is rough.", "The remaining notes are on the crystal's structure and ground state.", "r²SCAN+rVV10 can choose the wrong magnetic order, or give one to a crystal that really has none."], "caution": "The crystal's structure or ground state is in some doubt; see the notes after the results.", "values": {"gap_slope_with_pressure_meV_per_GPa": null, "gap_slope_with_log_volume_eV": null, "least_direct_gap_slope_with_log_volume_eV": -1.79, "log_moment_slope_with_log_volume": 0.45, "hydrostatic_bulk_modulus_GPa": 34.0}, "structure": {"cell": {"a": 3.329, "c": 96.254}, "sites": [["V", "3a", 0, 0, 0], ["V", "3a", 0, 0, 0.2004], ["V", "3a", 0, 0, 0.3998], ["V", "3a", 0, 0, 0.6002], ["Mo", "3a", 0, 0, 0.8003], ["Se", "3a", 0, 0, 0.05], ["Se", "3a", 0, 0, 0.0829], ["Se", "3a", 0, 0, 0.2505], ["Se", "3a", 0, 0, 0.2834], ["Se", "3a", 0, 0, 0.4498], ["Se", "3a", 0, 0, 0.4841], ["Se", "3a", 0, 0, 0.6502], ["Se", "3a", 0, 0, 0.6831], ["Se", "3a", 0, 0, 0.8507], ["Se", "3a", 0, 0, 0.8836]], "relaxed_in": "r²SCAN+rVV10", "starting_structure": "a guess, made by putting other elements into another crystal's structure, and relaxing or resizing it with learned potentials"}, "ground_state": {"method": "r²SCAN+rVV10", "program": "dft", "energy_above_hull_meV_per_atom": 5, "band_gap_eV": 0.11, "magnetic_order": "ferrimagnetic", "kind_of_order_is_decided_in_this_method": false}, "notes_on_the_results": {"notes": ["With 1% less and more volume (steps of 0.01 in ln V), and the shape and atoms relaxed, in the same magnetic order, the pressure changes by +0.36 and −0.32 GPa, which is a bulk modulus of 34.0 GPa. Each 1% of volume changes a by 0.12% and c by 0.76%.", "The r²SCAN+rVV10 gap changes by −18 meV when squeezed and by +8 meV when stretched. Those make no single slope, as the bottom of the conduction bands moves to another k-point when squeezed. The squeezed side alone gives a dE/d ln V of 1.79 eV and the stretched side 0.84, and neither counts as a result.", "The least direct gap changes by +20 meV when squeezed and by −16 meV when stretched, so its dE/d ln V is −1.79 eV and its dE/dP is 52.8 meV per GPa.", "The integral of the spin density's size, which is 0.41 μB per atom, changes by −0.47% when squeezed and by +0.43% when stretched, so d ln m/d ln V is 0.45.", "The remaining notes are on the crystal's structure and ground state.", "The magnetic order is undecided, since the lowest states are too close to rank with confidence. Its opposed V moments are equal, as in an antiferromagnet, and it counts as ferrimagnetic only because no symmetry relates their sites.", "Calculated moments can open a gap as narrow as this crystal's in one that is really a metal, as r²SCAN's do in TaSe₂, though a real gap may also be wider."]}, "run_times": {"this_property": ["r²SCAN+rVV10 relaxation in a fixed cell, 5 runs (15 atoms, 121 k-points, spin-polarised): from 20 s (3 steps) to 61 s (4 steps) on 16 vCPUs, summing to 3.4 min.", "r²SCAN+rVV10 single point with band energies, 3 runs (15 atoms, 121 k-points, spin-polarised): from 44 s (bands at 90 k-points) to 52 s (bands at 59 k-points) on 16 vCPUs (Intel Xeon), summing to 2.3 min.", "Together these used 92 vCPU-minutes."]}}